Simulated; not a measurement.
{"formula": "Rb3SF", "space_group": "P4/mbm", "property": "spin–orbit splittings at the band edges", "method": {"name": "r²SCAN with spin–orbit coupling", "program": "dft", "known_error": "In our tests on 11 semiconductors with no atom heavier than tellurium, r²SCAN's split-off energies were typically 5% under the measured ones (in Carrier and Wei, arXiv:cond-mat/0403409), while its gaps are usually too narrow, and its spin splittings have had only one test against measurement (Sakano et al., arXiv:1205.3005)."}, "notes": ["The bands, and so the gap, were made self-consistent with spin–orbit coupling, with no atom moved.", "The crystal has an inversion, which with time reversal keeps every level twofold, so no band's spins are split.", "The remaining notes are on the crystal's structure and ground state.", "The gap in r²SCAN+rVV10 is typically 20 to 30% too narrow, by our tests."], "values": {"r²SCAN_gap_without_the_coupling_eV": 2.83, "r²SCAN_gap_with_the_coupling_eV": 2.81, "valence_top_at": "Γ", "conduction_bottom_at": "Γ", "valence_split_off_energy_eV": 0.067, "valence_spin_splitting_meV": 0, "valence_spin_splitting_coefficient_α_eV_Å": 0, "conduction_spin_splitting_meV": 0, "conduction_spin_splitting_coefficient_α_eV_Å": 0}, "structure": {"cell": {"a": 7.392, "c": 5.342}, "sites": [["Rb", "2a", 0, 0, 0], ["Rb", "4h", 0.1926, 0.6926, 0.5], ["S", "2d", 0, 0.5, 0], ["F", "2b", 0, 0, 0.5]], "relaxed_in": "r²SCAN+rVV10", "starting_structure": "a calculated one from the Alexandria database"}, "ground_state": {"method": "r²SCAN+rVV10", "program": "dft", "energy_above_hull_meV_per_atom": 18, "magnetic_order": "none"}, "notes_on_the_results": {"notes": ["Without the coupling, the valence edge at Γ has three levels within 84 meV. With it, the second pair of levels there lies 32 meV lower than the first, and the third 119 meV lower. That fits one threefold level which the crystal field has split, with a split-off energy of 67 meV, though the levels' orbitals weren't examined.", "Without the coupling, the conduction edge isn't a threefold level that lies clear of the other bands, so it gets no split-off energy."]}, "run_times": {"this_property": ["r²SCAN single point, 2 runs (10 atoms): 8 s (45 k-points) and 11 s (175 k-points) on 4 vCPUs.", "r²SCAN single point with band energies, 2 runs (10 atoms, 45 k-points): 7 s (bands at 3 k-points) and 13 s (bands at 43 k-points) on 4 vCPUs (Intel Xeon).", "r²SCAN+SOC single point with band energies (10 atoms, 45 k-points, with a search for the band edges over many further k-points): 8 s on 16 vCPUs (AMD EPYC).", "Together these used 4.7 vCPU-minutes."]}}